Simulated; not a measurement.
{"formula": "CsNaMnCl4", "space_group": "P2_1/m", "property": "electric field gradients and quadrupole couplings", "method": {"name": "r²SCAN+U+rVV10 (U = 1.7 eV on Mn)", "program": "dft", "known_error": "In our tests on 74 crystals, none a known magnet or with a U, 83 quadrupole couplings lay typically 10% from the measured ones, but small ones can be far off, and in four salts with nearly degenerate d orbitals Fe's Mössbauer splittings were mostly 1.6 to 3 times too large."}, "notes": ["The gradients are for atoms at rest. Vzz is the tensor's principal value of largest size. A coupling is the size of eQVzz/h, for the isotope's tabulated quadrupole moment Q (Stone, IAEA, INDC(NDS)-0833, 2021). A site's number counts its element's sites in the structure's order.", "The gradients are those of the magnetic state, whose order, uneven filling of the orbitals or slight distortion can give a site a gradient or an asymmetry that the structure's symmetry forbids. Where it makes a site's atoms differ, the largest is given. An NQR line leaves out the hyperfine field of that order, which would split it.", "The remaining notes are on the crystal's structure and ground state.", "In our tests on five chlorides and bromides, the gap in r²SCAN with a U was up to 1.5 eV too narrow.", "r²SCAN+U+rVV10 can choose the wrong magnetic order, or give one to a crystal that really has none."], "values": {"sites": {"Cs": {"Vzz_1e21_V_per_m2": -5.45, "asymmetry": 0.4, "isotope": "133Cs", "quadrupole_coupling_size_MHz": 0.452, "highest_NQR_line_MHz": 0.095}, "Na": {"Vzz_1e21_V_per_m2": -0.7, "asymmetry": 0.44, "isotope": "23Na", "quadrupole_coupling_size_MHz": 1.75, "highest_NQR_line_MHz": 0.902}, "Mn": {"Vzz_1e21_V_per_m2": 2.08, "asymmetry": 0.57, "isotope": "55Mn", "quadrupole_coupling_size_MHz": 16.6, "highest_NQR_line_MHz": 4.71}, "Cl1": {"Vzz_1e21_V_per_m2": 6.07, "asymmetry": 0.11, "Vzz_axis": "towards a neighbouring Mn", "isotope": "35Cl", "quadrupole_coupling_size_MHz": 12.0, "highest_NQR_line_MHz": 6.01}, "Cl2": {"Vzz_1e21_V_per_m2": 6.54, "asymmetry": 0.26, "Vzz_axis": "towards a neighbouring Mn", "isotope": "35Cl", "quadrupole_coupling_size_MHz": 12.9, "highest_NQR_line_MHz": 6.53}, "Cl3": {"Vzz_1e21_V_per_m2": 4.91, "asymmetry": 0.24, "Vzz_axis": "towards a neighbouring Mn", "isotope": "35Cl", "quadrupole_coupling_size_MHz": 9.69, "highest_NQR_line_MHz": 4.89}}}, "structure": {"cell": {"a": 6.64, "b": 7.047, "c": 9.236, "beta": 108.45}, "sites": [["Cs", "2e", 0.2557, 0.25, 0.4431], ["Na", "2e", 0.3046, 0.25, 0.9624], ["Mn", "2e", 0.7269, 0.25, 0.8313], ["Cl", "2e", 0.8814, 0.25, 0.6347], ["Cl", "2e", 0.974, 0.25, 0.0748], ["Cl", "4f", 0.4777, -0.0022, 0.7933]], "relaxed_in": "r²SCAN+U+rVV10 (U = 1.7 eV on Mn)", "starting_structure": "a calculated one from the Alexandria database"}, "ground_state": {"method": "r²SCAN+U+rVV10", "program": "dft", "energy_above_hull_meV_per_atom": 90, "magnetic_order": "antiferromagnetic"}, "notes_on_the_results": {"notes": ["By Löwdin's projections, Cl1's p orbital along the axis of Vzz holds 1.80 electrons, and the two across it 1.89 each on average; Cl2's p orbital along the axis of Vzz holds 1.80 electrons, and the two across it 1.92 each on average; Cl3's p orbital along the axis of Vzz holds 1.83 electrons, and the two across it 1.90 each on average. These counts move charge from anions to cations, so they compare only between sites with like neighbours, and to about 0.03 electron. In our tests an imbalance of under 0.2 electron followed the gradient poorly."]}, "run_times": {"this_property": ["r²SCAN+U+rVV10 single point with electric field gradients (14 atoms, 96 k-points, spin-polarised): 59 s on 16 vCPUs (Intel Xeon).", "r²SCAN+U+rVV10 single point (14 atoms, 96 k-points, spin-polarised): 85 s on 16 vCPUs (Intel Xeon).", "Together these used 38 vCPU-minutes."]}}